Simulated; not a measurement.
{"fragment": "CH4", "formula": "CH4", "face": "Pt(111)", "about": "Part of a network of reactions for the thermal atomic layer deposition of Pt on itself. The slab was cut from the crystal at rev-vdW-DF2's lattice (a = 3.954 Å), and is 6.8 Å thick, with its lowest 50% of atoms held. In rev-vdW-DF2's tests of this slab with Cl, CO and an adatom, a finer k-mesh than the energies' moved an energy of adsorption by up to 0.02 eV (1.5%), a wider cell (where the site was the same) by 0.03 eV (1.7%), and more held layers by 0.04 eV (2.7%), where the percentages are of those energies' mean size.", "method": "Plane-wave PAW DFT. rev-vdW-DF2 made the structures and vibrations, from starts that learned potentials proposed, and r²SCAN+rVV10, optB88-vdW and RPBE are single points on those structures. optB88-vdW is close kin to rev-vdW-DF2, so their agreement shows little, and RPBE has no dispersion, so it binds large fragments too weakly. A star marks what is adsorbed. Each fragment is alone in its cell on a clean face, where a film that grows is crowded and rough. Energies are electronic, with no zero-point energy unless they say so. The slab is Pt76, with its lowest 38 atoms held, in a cell of 1.29 nm² by 25 Å, with a dipole correction. Its k-mesh is 2×2 shifted for structures and 3×3 shifted for energies, which are extrapolated from a Gaussian smearing of 0.2 eV. Each energy had a search for lower electronic states. rev-vdW-DF2's also tested for a magnet, and the other methods have spin only where it found one. Free molecules and solids were relaxed in rev-vdW-DF2 too, in cells and meshes of their own, and each method has one cutoff for them and the slab. Atoms count as bonded within 1.22 times the sum of their covalent radii plus 0.1 Å, and hollows of different stacking aren't told apart. Wavenumbers are with the slab held still, so by the reduced mass the stretch of a bond to one of its atoms is too low, by up to about half where that atom is much the lighter.", "search": "The learned potential PET-MAD relaxed 32 starts, which were made by docking it at random sites. It then tried 16 changes to the lowest. Another learned potential relaxed 96 more starts. DFT relaxed 5 of the proposed structures.", "known_errors": ["Against 9 binding energies of H, O and small molecules on Ru, Rh and Ir, derived from measurements, the mean absolute error was 0.33 eV (29% of the mean size) in rev-vdW-DF2, 0.49 (43%) in r²SCAN+rVV10, 0.33 (29%) in optB88-vdW and 0.29 (25%) in RPBE. In rev-vdW-DF2, all of them were too strong. RPBE's error is mostly that of NH₃ and two alkanes, which it binds too weakly or not at all. In rev-vdW-DF2, 7 differences between them of over 0.2 eV (0.61 on average) were 25% off, and 100% had the right sign. So rev-vdW-DF2 missed our pass mark (0.2 eV and 25%, with differences under 50% off and 85% right in sign). Trends between faces are barely tested. No measured case had a halogen, a precursor or a large ligand, or was on Mo or a compound.", "A random 75 early fragments were searched again, about three times as hard and from another seed. In rev-vdW-DF2 that found a state over 0.1 eV lower (3% of a mean formation energy) in 6 of them, by at most 0.8 eV. The larger ones among them had had about 50 to 65 starts on PET-MAD, where later ones have 112."], "adsorption_energy_eV": {"reaction": "CH4(g) → CH4*", "rev-vdW-DF2": -0.15, "r²SCAN+rVV10": -0.21, "optB88-vdW": -0.19, "RPBE": 0.11, "range": "0.32 eV, 194% of their mean size (0.06 eV without RPBE)", "signs": "differ, but only by RPBE's"}, "desorption": {"about": "Whole, by detailed balance with an ideal gas, assuming that every collision sticks with no barrier, on 15 sites a nm². It may react sooner. The adsorbate's atoms vibrate harmonically on a rigid slab, with imaginary modes and those under 50 cm⁻¹ raised to that, which understates the entropy of what is loosely bound.", "°C": [200, 300, 400], "rev-vdW-DF2_zero_point_change_on_adsorbing_eV": 0.02, "free_energy_of_adsorption_at_10_Pa_eV": {"rev-vdW-DF2": [0.67, 0.82, 0.98], "r²SCAN+rVV10": [0.61, 0.76, 0.92], "optB88-vdW": [0.63, 0.78, 0.94]}, "log10_rate_constant_per_s": {"rev-vdW-DF2": [11.4, 11.5, 11.5], "r²SCAN+rVV10": [10.8, 11.0, 11.1], "optB88-vdW": [11.0, 11.1, 11.2], "range": [0.6, 0.5, 0.4]}, "unbound_at_this_structure_or_too_weakly_bound_for_a_rate_in": ["RPBE"]}, "in_rev-vdW-DF2": {"bonded": "no bond to the slab", "bonds_to_the_slab_Å": "none, and the nearest contact is 3.07 Å", "own_bonds_Å": {"C1–H2": 1.1, "C1–H3": 1.1, "C1–H4": 1.1, "C1–H5": 1.1}, "bader_charge_e": -0.0, "bader_charges_e": {"C1": -0.01, "H2": 0.01, "H3": -0.0, "H4": -0.0, "H5": -0.0}, "work_function_eV": {"clean": 5.95, "with_it": 5.86}, "largest_move_of_a_slab_atom_Å": 0.01, "wavenumbers_cm-1": "27i 11 68 78 104 111 1270 1282 1283 1490 1491 2927 3026 3028 3047", "structure_Å": "C1 0.00 0.00 3.41; H2 -0.03 -0.01 4.51; H3 0.42 0.95 3.07; H4 0.63 -0.83 3.05; H5 -1.02 -0.11 3.02"}, "run_times": ["a search for a fragment's poses with the learned potential PET-MAD (81 atoms): 104 s on 16 vCPUs (Intel Xeon).", "relaxations with a learned potential, and not DFT (81 atoms): 6 s on one shared H100.", "rev-vdW-DF2 relaxation of a slab, 6 runs (76 to 81 atoms): 85 to 230 s each on 16 vCPUs (AMD EPYC, Intel Xeon).", "rev-vdW-DF2 single point on a slab, with a search for lower electronic states, 3 runs (76 to 81 atoms): 26 to 636 s each on 16 vCPUs (AMD EPYC, Intel Xeon).", "r²SCAN+rVV10 single point on a slab, with a search for lower electronic states, 2 runs (76 to 81 atoms): 201 to 456 s each on 16 vCPUs (AMD EPYC, Intel Xeon).", "optB88-vdW single point on a slab, with a search for lower electronic states, 2 runs (76 to 81 atoms): 106 to 272 s each on 16 vCPUs (AMD EPYC, Intel Xeon).", "RPBE single point on a slab, with a search for lower electronic states, 2 runs (76 to 81 atoms): 88 to 255 s each on 16 vCPUs (Intel Xeon).", "rev-vdW-DF2 force constants of an adsorbate by finite differences in the DFT code (81 atoms): 785 s on 16 vCPUs (AMD EPYC)."]}